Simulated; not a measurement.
{"formula": "LiNbF6", "space_group": "R-3", "property": "Raman spectrum", "method": {"name": "harmonic modes at Γ, from force constants, Born charges and Raman tensors by perturbation theory in r²SCAN, with Placzek's formula for a powder's areas at 532 nm and 300 K, off resonance", "program": "Our DFT code, with our own scripts for the modes, their symmetries and their areas", "known_error": "In our tests on 40 insulators, half of 110 measured Raman lines were met within 1.4%, and nine in ten within 7%; the line of largest area was the one that is measured strongest in 8 of 10 crystals (whose spectra we took from memory), and no efficiency was set against a measured one."}, "notes": ["Strongest means of largest area. Widths aren't calculated, and a narrow line may stand taller.", "Only a few kinds of bond are examined in naming a mode's motion, so it may also stretch others.", "The remaining notes are on the crystal's structure and ground state.", "The gap of a halide in r²SCAN is typically 25 to 35% too narrow, by our tests."], "values": {"lines_allowed_by_symmetry": 6, "strongest_line_cm-1": 686, "strongest_line_percent_of_area": 46, "strongest_line_efficiency_1e-9_per_cm_per_sr": 70, "total_efficiency_1e-9_per_cm_per_sr": 150, "lines": [{"frequency_cm-1": 79, "symmetry": "Eg", "area_percent_of_strongest": 3, "kinetic_energy_and_motion": "F 100%; turns NbF₆ groups"}, {"frequency_cm-1": 122, "symmetry": "Ag", "area_percent_of_strongest": 5, "kinetic_energy_and_motion": "F 100%; turns NbF₆ groups"}, {"frequency_cm-1": 282, "symmetry": "Eg", "area_percent_of_strongest": 64, "kinetic_energy_and_motion": "F 100%; bends NbF₆ groups"}, {"frequency_cm-1": 283, "symmetry": "Ag", "area_percent_of_strongest": 35, "kinetic_energy_and_motion": "F 100%; bends NbF₆ groups"}, {"frequency_cm-1": 554, "symmetry": "Eg", "area_percent_of_strongest": 12, "kinetic_energy_and_motion": "F 100%; stretches Nb–F antisymmetrically"}, {"frequency_cm-1": 686, "symmetry": "Ag", "area_percent_of_strongest": 100, "kinetic_energy_and_motion": "F 100%; stretches Nb–F symmetrically"}], "optical_modes_by_where_symmetry_allows_them": {"Raman": "3Ag + 3Eg", "infrared": "4Au + 4Eu"}, "mean_electronic_permittivity": 2.2}, "structure": {"cell": {"a": 5.203, "c": 13.611}, "sites": [["Li", "3a", 0, 0, 0], ["Nb", "3b", 0, 0, 0.5], ["F", "18f", 0.0091, 0.4027, 0.2475]], "relaxed_in": "r²SCAN", "starting_structure": "a calculated one from the Materials Project"}, "ground_state": {"method": "r²SCAN", "program": "our DFT code", "energy_above_hull_meV_per_atom": 0, "magnetic_order": "none"}, "repeats": [{"of": "the Raman spectrum", "report": ["The force constants were calculated again, by displacements in VASP with r²SCAN, on the first calculation's structure, with no atom relaxed again. The highest mode lies at 685 cm⁻¹. The line at 686 cm⁻¹ moves to 685. Both programs then gave strengths in PBEsol, VASP from the permittivity with the atoms moved along a mode, and VASP's is 1.01 times our DFT code's for the line at 685 cm⁻¹. With the new frequencies, the strongest line is then at 685 cm⁻¹, and has an efficiency of 70.5 × 10⁻⁹ per cm and steradian. VASP repeated the strength of one line alone, and any other line keeps the first calculation's, at its new frequency. Each line's motion is the first calculation's, so a different mixing of the modes of one symmetry would go unseen. A repeated strength is our DFT code's in r²SCAN, scaled by the two programs' ratio in PBEsol, so an error that our DFT code makes only in r²SCAN would go unseen.", "A value that rests on strengths which weren't repeated (here the scattering efficiency of all the Raman lines above 50 cm⁻¹, longitudinal ones aside; the share of the strongest Raman line in the spectrum's area) isn't checked by this."], "run_times": {"this_calculation": ["Our DFT code, PBEsol DFPT Raman tensors and χ⁽²⁾ with their ground state (8 atoms, 3×3×3 k-mesh, 4×4×4 k-mesh for the density and further k-points of its own for the field's response): 9 s on 16 vCPUs (Intel Xeon)."]}}], "notes_on_the_results": {"notes": ["In the vibration at 686 cm⁻¹, with the largest move of an atom taken as 0.1 Å, the first-order changes of length include +0.10 Å for Nb–F (1.90 Å long) and −0.09 Å for Li–F (2.01 Å long).", "A separate calculation of its harmonic spectrum, by frozen waves, found no imaginary mode at its own wavevectors."]}, "run_times": {"this_property": ["Our DFT code, r²SCAN DFPT Γ-point phonons, permittivity and Born charges with their ground state (8 atoms, 98 k-points, further k-points of its own for the field's response): 11 s on 16 vCPUs (AMD EPYC).", "Our DFT code, r²SCAN DFPT Raman tensors and χ⁽²⁾ with their ground state (8 atoms, 3×3×3 k-mesh, 4×4×4 k-mesh for the density and further k-points of its own for the field's response): 9 s on 16 vCPUs (Intel Xeon).", "Together these used 5.3 vCPU-minutes."]}}